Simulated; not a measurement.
{"formula": "V2RuIr5", "space_group": "Pbam", "property": "relaxed structure and formation energy", "method": {"name": "r²SCAN", "program": "dft", "known_error": "On alloys and other crystals with few anions or none in our tests, it missed measured formation enthalpies by 0.05 eV per atom and volumes by 1.5% on average. Its competing phases and elements may have used any of our builds. Put on one zero, their energies agreed within 0.13 meV per atom in nine of ten, but about one magnetic run in fifty ended in another state."}, "notes": ["A learned potential took the relaxation's first steps, and DFT finished it. No distortion of lower symmetry was looked for, except any that an order of spins or orbitals brings, so the crystal may be unstable against one.", "The values with spin–orbit coupling rest on a further run, with no atom moved. All the others leave it out.", "The hull is built from a list of measured and predicted phases of these elements, in the same method. Most of those were relaxed by a learned potential and then loosely by DFT, which in a few left the potential's cell as it was.", "In our tests the cohesive energies of 22 transition metals missed by 0.4 eV per atom on average, and a compound carries its elements' errors in proportion.", "The states at the Fermi level are averaged over about 0.1 eV.", "A label such as Ir1 counts that element's sites, in the structure's order.", "The formation energy is relative to bcc V, hcp Ru and fcc Ir.", "Our list of phases has no other structure of this formula, so none was compared."], "structure": {"cell": {"a": 5.38, "b": 10.763, "c": 3.8}, "sites": [["V", "4g", 0.2451, 0.1228, 0], ["Ru", "2b", 0, 0, 0.5], ["Ir", "2d", 0, 0.5, 0.5], ["Ir", "4g", 0.2483, 0.876, 0], ["Ir", "4h", 0.0006, 0.7504, 0.5]], "relaxed_in": "r²SCAN", "before_relaxation": {"source": "a calculated one from the Alexandria database", "space_group": "Pbam", "cell": {"a": 5.426, "b": 10.855, "c": 3.823}, "sites": [["V", "4g", 0.2453, 0.1228, 0], ["Ru", "2b", 0, 0, 0.5], ["Ir", "2d", 0, 0.5, 0.5], ["Ir", "4g", 0.248, 0.8761, 0], ["Ir", "4h", 0.0006, 0.7504, 0.5]]}}, "values": {"formation_energy_eV_per_atom": -0.485, "energy_above_hull_meV_per_atom": 10, "cohesive_energy_eV_per_atom": 6.89, "band_gap_eV": 0.0, "states_at_fermi_level_per_eV_per_atom": 0.59, "unenhanced_sommerfeld_coefficient_mJ_per_K2_per_mol_of_atoms": 1.39, "density_g_per_cm3": 17.57, "volume_Å3_per_atom": 13.75, "magnetic_order": "none", "formation_energy_with_spin_orbit_eV_per_atom": -0.486, "band_gap_with_spin_orbit_eV": 0.0, "states_at_fermi_level_with_spin_orbit_per_eV_per_atom": 0.61, "dimensions_of_bonding": 3, "is_polar": false, "nearest_neighbours_Å": {"V–Ir": 2.65, "V–Ru": 2.66, "Ir–Ir": 2.69}, "neighbours": {"V": "10 Ir at 2.65 to 2.73 Å and 2 Ru at 2.66 Å [cuboctahedron]", "Ru": "4 V at 2.66 Å and 8 Ir (4 at 2.68 and 4 at 2.69 Å) [cuboctahedron]", "Ir1": "6 Ir (4 at 2.69 and 2 at 2.70 Å), 2 Ru at 2.69 Å and 4 V at 2.69 Å [cuboctahedron]", "Ir2": "4 V (1 at 2.65, 1 at 2.66 and 2 at 2.73 Å), 2 Ru at 2.68 Å and 6 Ir (4 at 2.69 and 2 at 2.70 Å) [cuboctahedron]", "Ir3": "7 Ir (4 at 2.69 and 3 at 2.70 Å), 1 Ru at 2.69 Å and 4 V (2 at 2.69 and 2 at 2.71 Å) [cuboctahedron]"}, "shortest_distances_of_other_pairs_Å": {"V–V": 3.73, "Ru–Ru": 3.8}, "lowest_mixture_of_other_formulas": [{"formula": "VIr3", "space_group": "P6_3/mmc", "share_of_atoms": 0.5, "formation_energy_eV_per_atom": -0.554, "structure_is_from": "the Materials Project"}, {"formula": "VRuIr2", "space_group": "Amm2", "share_of_atoms": 0.5, "formation_energy_eV_per_atom": -0.437, "structure_is_from": "OQMD"}], "energy_above_that_mixture_meV_per_atom": 10}, "notes_on_the_results": {"notes": ["The VIr₃ in the mixture lies 19 meV per atom below a measured form, which is in space group Pm-3m (COD 1538096).", "No lower state came from starting with parallel or opposed spins."]}, "run_times": {"relaxation_and_ground_state": ["The learned potential PET-OMat, first guess at the structure, which DFT may not use (16 atoms): 10 s on 4 vCPUs (Intel Xeon).", "r²SCAN single point, 5 runs (16 atoms): from 17 s (140 k-points, light settings) to 54 s (48 k-points, spin-polarised) on 4 vCPUs (Intel Xeon), summing to 2.6 min.", "r²SCAN single point, 9 runs: from 7 s (16 atoms, 140 k-points, spin-polarised, light settings) to 86 s (32 atoms, 96 k-points, spin-polarised, light settings) on 16 vCPUs, summing to 4.7 min.", "r²SCAN relaxation, 2 runs (16 atoms): 13 s (180 k-points, 5 steps) and 42 s (420 k-points, 3 steps) on 16 vCPUs (Intel Xeon).", "r²SCAN single point with band energies (16 atoms, 216 k-points, bands at 202 k-points): 22 s on 16 vCPUs (Intel Xeon).", "r²SCAN single point with density of states (16 atoms, 96 k-points, 768-point k-mesh for the density of states): 14 s on 16 vCPUs (Intel Xeon).", "r²SCAN+SOC single point with density of states (16 atoms, 96 k-points, 768-point k-mesh for the density of states): 84 s on 16 vCPUs (Intel Xeon).", "Together these used 2.2 vCPU-hours."]}}